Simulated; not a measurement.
{"formula": "Ba3Al2S6", "space_group": "C2/c", "property": "electronic permittivity and Born charges", "method": {"name": "HSE06 perturbation theory, with the ions held, on the structure from r²SCAN+rVV10", "program": "dft", "known_error": "In our tests of HSE06 on 19 crystals without moments, the electronic permittivity was typically 2% from the measured one, and at worst 35% too low."}, "notes": ["The indices and the reflectance, at normal incidence, hold well below the gap and above the vibrations, and the polarisability is by Clausius and Mossotti's relation. A single permittivity is a mean over directions, and the single index and the reflectance follow from the mean electronic permittivity. The principal indices are listed lowest first, and the birefringence is their spread.", "Tensors have x along a and y in the plane of a and b, and a Born tensor is that of the atom at its site's listed position, with a row for each direction of the field. An element's sites are numbered in the structure's order.", "The structure's stability wasn't tested in HSE06.", "The remaining notes are on the crystal's structure and ground state.", "The gap in r²SCAN+rVV10 is typically 20 to 30% too narrow, by our tests."], "caution": "Some of these results are doubtful; see the notes after them.", "values": {"electronic_permittivity": 4.35, "refractive_index": 2.09, "principal_refractive_indices": [2.057, 2.08, 2.119], "birefringence": 0.062, "reflectance_below_the_gap": 0.124, "electronic_polarisability_Å3_per_formula_unit": 37.0, "electronic_permittivity_tensor": [[4.47, 0, -0.07], [0, 4.33, 0], [-0.07, 0, 4.25]], "born_charges_e": [{"site": "Ba1", "mean": 2.62, "tensor": [[2.31, 0, -0.08], [0, 2.88, 0], [-0.07, 0, 2.66]]}, {"site": "Ba2", "mean": 2.75, "tensor": [[3.1, 0.21, -0.01], [0.15, 2.58, 0.1], [-0.02, 0.2, 2.56]]}, {"site": "Al", "mean": 2.33, "tensor": [[2.55, 0.1, -0.14], [0.07, 2.43, -0.33], [-0.11, -0.34, 2.02]]}, {"site": "S1", "mean": -2.23, "tensor": [[-2.87, -0.01, -0.09], [0.09, -2.04, -0.03], [-0.08, -0.08, -1.77]]}, {"site": "S2", "mean": -2.15, "tensor": [[-2.25, 0.15, 0.09], [0.19, -2.33, 0.07], [0.01, 0.2, -1.85]]}, {"site": "S3", "mean": -2.02, "tensor": [[-1.69, -0.3, 0.19], [-0.22, -2.08, -0.16], [0.24, -0.16, -2.29]]}]}, "structure": {"cell": {"a": 9.053, "b": 14.452, "c": 8.983, "beta": 91.94}, "sites": [["Ba", "4e", 0, 0.0358, 0.25], ["Ba", "8f", 0.0987, 0.3627, 0.01], ["Al", "8f", 0.1831, 0.1652, 0.5672], ["S", "8f", 0.0587, 0.1433, 0.9565], ["S", "8f", 0.1833, 0.4503, 0.3366], ["S", "8f", 0.2273, 0.3069, 0.6675]], "relaxed_in": "r²SCAN+rVV10", "starting_structure": "a guess, made by putting other elements into another crystal's structure, and relaxing or resizing it with learned potentials"}, "ground_state": {"method": "r²SCAN+rVV10", "program": "dft", "energy_above_hull_meV_per_atom": 3, "magnetic_order": "none"}, "notes_on_the_results": {"notes": ["Those differ slightly, which adds to the error of any difference between the runs, and can by itself fail a check.", "The field's k-mesh was a little too coarse. So HSE06's response is corrected by two thirds of the change that r²SCAN shows from that mesh to a converged one, since HSE06's electronic permittivity changed by about that share in our tests. Uncorrected, the mean electronic permittivity is 4.28."]}, "run_times": {"this_property": ["HSE06 single point (22 atoms, 6 k-points): 19 s on 16 vCPUs (AMD EPYC).", "HSE06 DFPT permittivity and Born charges with their ground state (22 atoms, 6 k-points): 5.4 min on 32 vCPUs (AMD EPYC).", "r²SCAN DFPT permittivity and Born charges with their ground state (22 atoms, 6 k-points): 29 s on 16 vCPUs (AMD EPYC).", "r²SCAN DFPT permittivity and Born charges with their ground state (22 atoms, 16 k-points, further k-points of its own for the field's response): 21 s on 16 vCPUs (AMD EPYC).", "Together these used 3.2 vCPU-hours."]}}